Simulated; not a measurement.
{"formula": "MnAl6Si2", "space_group": "P-62m", "property": "altermagnetism and spin splitting", "method": {"name": "r²SCAN", "program": "dft", "known_error": "Its classing of a given order agreed with a second analysis for all 137 antiferromagnets in our tests, so it is as sure as the calculated order and structure."}, "notes": ["The remaining notes are on the crystal's structure and ground state.", "r²SCAN can give a metal moments that are too large, or that the real one lacks, and can choose the wrong order."], "values": {"is_altermagnet": false, "largest_spin_moment_within_a_sphere_μB": 1.72}, "structure": {"cell": {"a": 6.745, "c": 3.52}, "sites": [["Mn", "1a", 0, 0, 0], ["Al", "3f", 0.3744, 0, 0], ["Al", "3g", 0.7429, 0, 0.5], ["Si", "2d", "1/3", "2/3", 0.5]], "relaxed_in": "r²SCAN", "starting_structure": "a calculated one from the Alexandria database"}, "ground_state": {"method": "r²SCAN", "program": "dft", "energy_above_hull_meV_per_atom": 142, "magnetic_order": "antiferromagnetic"}, "notes_on_the_results": {"notes": ["In the calculated order, spins are parallel out to 3.52 Å, and opposed in 1/3 of the Mn–Mn pairs at 6.75 Å and in none at 7.04 Å. The real crystal's pattern can be another.", "It isn't an altermagnet, since a translation takes one spin's atoms to the other's, which makes the two spins' bands the same at every k-point. None of the orders that were searched is one."]}}